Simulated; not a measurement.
{"formula": "ScHfRh", "space_group": "P4/nmm", "property": "optical response and colour of a metal", "method": {"name": "r²SCAN", "program": "dft", "known_error": "In our tests on 21 metals, its reflectance near 633 nm missed the measured one by 4 percentage points in the median, but by 19 to 28 in copper, TiN and AuAl₂, and in an earlier test by 38 in VN."}, "notes": ["The spectrum is that of independent particles, without local fields or spin–orbit coupling. The free electrons' damping isn't calculated, but taken as 0.1 eV. The transitions between bands are smeared by 0.1 eV, and their lifetimes, which would smooth peaks and dips, are left out.", "A reflectance is a flat surface's at normal incidence, and the colour is that of its mirror reflection in daylight. They and ε are means over polarisations. The film is free-standing and has that mean ε, and the sunlight is AM1.5G. The sphere is far smaller than the wavelength, and a value for a range is a mean over photon energy.", "These are the figures of the magnetic order that is given, and can change much with that order. The plasma energy and colour can be far off if the moments are false.", "The lowest plasmon is taken as the first energy at which ε₁ rises through zero with an ε₂ under 2, or under 5 if that zero is sharp. The strongest peak of energy loss can lie far higher. Over 8 eV ε₁ often grazes zero, so the plasmon can be many eV wide, and another zero could have counted. Its energy hasn't been tested against measurement.", "The remaining notes are on the crystal's structure and ground state.", "r²SCAN can give a metal moments that are too large, or that the real one lacks, and can choose the wrong order."], "values": {"unscreened_plasma_energy_of_free_electrons_eV": 3.64, "least_unscreened_plasma_energy_over_polarisations_eV": 2.73, "polarisation_of_plasmon_and_onset": "across c", "lowest_plasmon_eV": 13.22, "interband_onset_eV": null, "reflectance_percent": {"450 nm": 46, "550 nm": 53, "633 nm": 52, "650 nm": 52}, "permittivity_at_633_nm": {"ε1": 1.7, "ε2": 19}, "interband_ε2": {"0.5 eV": 64, "0.75 eV": 39, "1 eV": 30, "1.25 eV": 24, "1.5 eV": 21, "2 eV": 19, "3 eV": 14, "5 eV": 10}, "colour_CIELAB": {"L*": 77, "a*": 0, "b*": 6, "C*": 6}, "sunlight_absorbed_by_an_opaque_piece_percent": 45, "daylight_through_a_10_nm_film_percent": 26, "width_of_hyperbolic_range_eV": 0.0, "absorption_of_a_small_sphere_in_water_um2_per_um3": {"400 to 700 nm": 16, "700 to 1350 nm": 5.9}, "mean_interband_ε2_from_800_to_2500_nm": 33}, "structure": {"origin_choice": 2, "cell": {"a": 3.251, "c": 10.724}, "sites": [["Sc", "2c", 0.25, 0.25, 0.1053], ["Hf", "2c", 0.25, 0.25, 0.4053], ["Rh", "2c", 0.25, 0.25, 0.7456]], "relaxed_in": "r²SCAN", "starting_structure": "a calculated one from the Alexandria database"}, "ground_state": {"method": "r²SCAN", "program": "dft", "energy_above_hull_meV_per_atom": 61, "magnetic_order": "ferromagnetic"}, "notes_on_the_results": {"notes": ["The free electrons' plasma energy is 3.64 eV (4.0 across c and 2.7 along c). The plasmon is given for light polarised across c, where the crystal conducts best. That polarisation's ε₁ first rises through zero at 1.59 eV, but with an ε₂ of 19 that is too damped to count as a plasmon. The lowest zero that is sharp, or has little loss, is the plasmon at 13.22 eV.", "Up to 8 eV, the mean ε₂ of the transitions between bands has a local peak of 15 at 4.5 eV. For light polarised across c, the ε₂ of the transitions between bands is already over 1 at 0.3 eV, the lowest energy that is looked at, so no onset is given. A clear window, in which it stays under 1 just above the plasmon, is looked for only where the plasmon lies under 5 eV.", "At 633 nm, by axis, ε is 3.1 + 18i across c and −0.97 + 21i along c. Depending on the polarisation, it reflects 50% across c and 55% along c, a contrast of 5 points.", "The absorption of a small sphere of it in water has no strong, clear peak between 0.5 and 5 eV, but rises to 53 μm² per μm³ by 5 eV. The sphere's plasmon needs ε₁ near −3.5 and a small ε₂.", "From 0.54 eV to 1.58 eV, ε₁ is negative for one polarisation and positive for another, and that is the widest of several such stretches. But to count as hyperbolic it has to be larger in size than ε₂ in both, and no such range is 0.05 eV wide. Within that stretch it comes nearest at 0.88 eV, where ε is −16 + 35i across c and 6.9 + 38i along c."]}, "run_times": {"this_property": ["r²SCAN single point with independent-particle optics (6 atoms, 968 k-points, 484-point k-mesh for the optics, 122 bands, k·p interpolation between the k-points, spin-polarised): 8.7 min on 4 vCPUs (Intel Xeon)."]}}